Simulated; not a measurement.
{"formula": "KGeAs", "space_group": "P6_3mc", "property": "band gap", "method": {"name": "HSE06, without phonons or spin–orbit coupling, but for the values that name the coupling", "program": "dft", "known_error": "In our tests on 27 semiconductors to which it gave under 1 eV, HSE06 missed the measured gap by 0.2 eV on average."}, "notes": ["HSE06's band edges were sought on its k-mesh, at points where the ground state's bands lie at or near their edges, and where its own levels pointed to a narrower gap. So a place that symmetry doesn't fix is usually taken from those bands, and is only rough.", "Coordinates of k are in the reciprocal axes of the conventional cell."], "structure": {"cell": {"a": 3.873, "c": 12.36}, "sites": [["K", "2b", "1/3", "2/3", 0], ["Ge", "2a", 0, 0, 0.2078], ["As", "2b", "1/3", "2/3", 0.3046]], "relaxed_in": "r²SCAN+rVV10", "starting_structure": "a calculated one, made by putting other elements into a structure from the Materials Project or the Crystallography Open Database and relaxing it with the learned potential PET-OMat"}, "values": {"band_gap_eV": 0.92, "gap_type": "indirect, but nearly direct", "valence_top_at": "near k = (0.05, 0, 0)", "conduction_bottom_at": "Γ", "least_direct_gap_eV": 0.94, "least_direct_gap_at": "Γ", "band_gap_with_spin_orbit_eV": 0.88}, "ground_state": {"method": "r²SCAN+rVV10", "program": "dft", "energy_above_hull_meV_per_atom": 25, "band_gap_eV": 0.66, "magnetic_order": "none"}, "notes_on_the_results": {"notes": ["At their nearest, the two edges' k-points lie 0.09 Å⁻¹ apart.", "The gap with spin–orbit coupling is HSE06's, less the 0.04 eV that the coupling takes from the gap in r²SCAN on this structure."]}, "run_times": {"this_property": ["HSE06 single point with band energies (6 atoms, 147 k-points, bands at 4 k-points): 36 s on 16 vCPUs (Intel Xeon).", "r²SCAN single point, 2 runs (6 atoms): 6 s (72 k-points) and 13 s (300 k-points) on 4 vCPUs (Intel Xeon).", "r²SCAN single point with band energies, 2 runs (6 atoms, 192 k-points): 12 s (bands at 13 k-points) and 27 s (bands at 90 k-points) on 4 vCPUs (Intel Xeon).", "r²SCAN+SOC single point with band energies (6 atoms, 147 k-points, with a search for the band edges over many further k-points): 20 s on 16 vCPUs (Intel Xeon).", "Together these used 19 vCPU-minutes.", "Of these, the runs added for a study of the band edges with spin–orbit coupling (methods run: r²SCAN, r²SCAN+SOC) used 9.2 vCPU-minutes.", "A calculation may also rest on runs that weren't added for it."]}}